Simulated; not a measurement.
{"formula": "Ba3O2Br", "space_group": "P2_1/m", "property": "Bader charges", "method": {"name": "r²SCAN+rVV10, with Bader's analysis of the density", "program": "our DFT code", "known_error": "In our tests on over 100 crystals, our DFT code's and VASP's mean charges of an element differed by 0.01 e in the median, and by about 0.3 e at most, in perchlorates, where our DFT code's match a calculation with all the electrons."}, "notes": ["Sites are numbered by element in the order of the structure's list, and are given only where an element's atoms differ by 0.05 e or more.", "A Bader charge is not an oxidation state: in a salt it's usually smaller, and in an alloy it also counts how the atoms share the space.", "Our own script averages the atoms' charges, and gives any maximum of the density on a bond between two like atoms of a non-metal or metalloid to those atoms.", "Electrons between the atoms, as in an electride, count as an atom's unless the density has a maximum there."], "caution": "The crystal's structure or ground state is in some doubt; see the notes after the results.", "values": {"mean_charges_e": {"Ba": 1.26, "O": -1.46, "Br": -0.86}, "charges_of_unlike_sites_e": {"Ba1": 1.35, "Ba2": 0.95, "Ba3": 1.49}, "mean_basin_volumes_Å3": {"Ba": 38.0, "O": 21.1, "Br": 43.6}}, "structure": {"cell": {"a": 7.643, "b": 4.312, "c": 12.195, "beta": 96.25}, "sites": [["Ba", "2e", 0.1566, 0.25, 0.0948], ["Ba", "2e", 0.2571, 0.25, 0.7735], ["Ba", "2e", 0.8018, 0.25, 0.5229], ["O", "2e", 0.0166, 0.25, 0.8936], ["O", "2e", 0.1267, 0.25, 0.5801], ["Br", "2e", 0.4356, 0.25, 0.3312]], "relaxed_in": "r²SCAN+rVV10", "starting_structure": "a calculated one from the Alexandria database"}, "ground_state": {"method": "r²SCAN+rVV10", "program": "our DFT code", "energy_above_hull_meV_per_atom": 47, "magnetic_order": "none"}, "notes_on_the_results": {"notes": ["The remaining notes are on the crystal's structure and ground state.", "No moments are counted, by the atomic spheres and the net moment, but the run that gives the ground state's energy is spin-polarised, which the real crystal may not be. Its spin density's absolute value adds up to 0.10 μB per atom. Other results here may be for a state without spin."]}, "run_times": {"this_property": ["Our DFT code, r²SCAN+rVV10 single point with Bader charges (12 atoms, 240 k-points, spin-polarised): 3.3 min on 16 vCPUs (Intel Xeon)."]}}